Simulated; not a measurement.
{"formula": "Zr4IrSi", "space_group": "P4/mcc", "property": "plasma frequency and Fermi velocity", "method": {"name": "r²SCAN", "program": "The DFT code and BoltzTraP2 26.3.1", "known_error": "In our tests on 28 metals, its plasma frequencies missed the measured ones by 13% in the median and were mostly too high, most of all in the magnets Fe and FeSn, at 1.7 and 2.6 times the measured."}, "notes": ["BoltzTraP2 interpolated the bands from 3825 irreducible k-points. The sums over the Fermi surface are at 300 K, without spin–orbit coupling. The plasma frequency is Drude's, unscreened. All electrons are taken to have one mean free path λ, which isn't calculated. Correlations that make electrons heavier are left out."], "values": {"plasma_frequency_eV": 2.55, "rms_fermi_velocity_1e5_m_per_s": 2.14, "resistivity_times_mean_free_path_1e-16_ohm_m2": 17.9, "lowest_plasma_frequency_eV": 2.37, "highest_plasma_frequency_eV": 2.87, "resistivity_times_mean_free_path_along_best_axis_1e-16_ohm_m2": 14.6, "resistivity_times_mean_free_path_along_worst_axis_1e-16_ohm_m2": 20.2}, "structure": {"cell": {"a": 6.57, "c": 5.533}, "sites": [["Zr", "8m", 0.1616, 0.3351, 0], ["Ir", "2a", 0, 0, 0.25], ["Si", "2c", 0.5, 0.5, 0.25]], "relaxed_in": "r²SCAN", "starting_structure": "a calculated one from the Alexandria database"}, "ground_state": {"method": "r²SCAN", "program": "dft", "energy_above_hull_meV_per_atom": 76, "magnetic_order": "none"}, "notes_on_the_results": {"notes": ["The plasma frequency is 2.37 eV in the ab plane and 2.87 along c, with a root mean square of 2.55. On their own k-mesh, these sums have 1.08 states per eV and atom at the Fermi level.", "The resistivity times λ is 20.2 × 10⁻¹⁶ Ω m² in the ab plane and 14.6 along c, with a harmonic mean of 17.9."]}, "run_times": {"this_property": ["r²SCAN single point with band energies (12 atoms, 180 k-points, bands at 42 k-points): 18 s on 4 vCPUs (AMD EPYC).", "r²SCAN single point with band energies, 13 runs (12 atoms, 180 k-points): from 11 s (bands at 96 k-points) to 43 s (bands at 1,275 k-points) on 16 vCPUs (AMD EPYC), summing to 5.0 min.", "BoltzTraP2, band interpolation and Boltzmann transport, 5 runs (12 atoms): from 2 s (10 bands, 42 irreducible k-points) to 13 s (9 bands, 1,440 irreducible k-points) on 4 vCPUs (Intel Xeon), summing to 27 s.", "BoltzTraP2, band interpolation and Boltzmann transport (12 atoms, 9 bands, 3,825 irreducible k-points): 1.7 min on 32 vCPUs (AMD EPYC).", "Together these used 2.3 vCPU-hours."]}}